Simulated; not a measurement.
{"formula": "KPb2IrO6", "space_group": "Pnnm", "property": "band gap", "method": {"name": "HSE06, without phonons or spin–orbit coupling", "program": "dft", "known_error": "In our tests HSE06 left no gap in two magnets that are measured to have one of about 1 eV or more."}, "notes": ["The calculation keeps the crystal's symmetry, so it could miss a gap that needs orbitals or charges to order, or atoms to pair.", "Spin–orbit coupling, which is left out, can open a gap in a partly filled 4d or 5d shell.", "An atomic sphere holds only a third to three quarters of a 4d or 5d ion's spin.", "The remaining notes are on the crystal's structure and ground state.", "Without a U, r²SCAN can turn an insulating oxide or halide with moments into a metal.", "The magnetic orders were compared without spin–orbit coupling, which is strong on Ir, and can change which is lowest.", "r²SCAN can give a metal moments that are too large, or that the real one lacks, and can choose the wrong order."], "caution": "The crystal's structure or ground state is in some doubt; see the notes after the results.", "structure": {"cell": {"a": 5.674, "b": 6.342, "c": 8.321}, "sites": [["K", "2a", 0, 0, 0], ["Pb", "4f", 0, 0.5, 0.2182], ["Ir", "2b", 0, 0, 0.5], ["O", "4g", 0.2018, 0.3488, 0], ["O", "8h", 0.1402, 0.1752, 0.3356]], "relaxed_in": "r²SCAN", "starting_structure": "a calculated one from the Alexandria database"}, "values": {"band_gap_eV": 0.0, "sizes_of_the_largest_moments_within_atomic_spheres_μB": {"Ir": 0.69, "O": 0.11}}, "ground_state": {"method": "r²SCAN", "program": "dft", "energy_above_hull_meV_per_atom": 31, "band_gap_eV": 0.0, "band_gap_with_spin_orbit_eV": 0.0, "magnetic_order": "antiferromagnetic"}, "notes_on_the_results": {"notes": ["The valence and conduction bands overlap, by at least 0.56 eV.", "The remaining notes are on the crystal's structure and ground state.", "The crystal's relaxation began in space group P2_1/c with 20 atoms in the primitive cell, and ended within 0.03 Å of the higher symmetry of space group Pnnm.", "In its magnetic order, a distortion shifts atoms by up to 0.02 Å, which is averaged out in the structure that is given."]}, "run_times": {"this_property": ["HSE06 single point with band energies, 2 runs (40 atoms, 20 k-points, bands at 14 k-points, spin-polarised): 90 s to 2.2 min each on 32 vCPUs (AMD EPYC).", "PBEsol+U single point, 4 runs (40 atoms, 6 k-points, spin-polarised): 9 to 12 s each on 4 vCPUs (AMD EPYC), summing to 44 s.", "PBEsol+U search for the lowest filling of the orbitals (40 atoms, 6 k-points, spin-polarised, light settings): 32 s on 4 vCPUs (AMD EPYC).", "PBEsol+U single point (40 atoms, 6 k-points, spin-polarised): 21 s on 4 vCPUs (AMD EPYC).", "Together these used 2.1 vCPU-hours."]}}